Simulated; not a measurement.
{"formula": "Cu3Mn4ThO12", "space_group": "Im-3", "property": "magnetocrystalline anisotropy and orbital moments", "method": {"name": "r²SCAN with spin–orbit coupling, by second variation with a local stand-in for r²SCAN's exchange–correlation kernel in the spins' response", "program": "dft", "known_error": "On 20 ferromagnetic metals in our tests, given their measured structures and orders, it had the measured easy direction for 15 and the anisotropy constant within a factor of two for 10, but another order can reverse its sign."}, "notes": ["The finest k-mesh has 216 points, with 116 empty bands and a smearing of 0.1 eV.", "In the calculated order, spins are opposed in all of the Cu–Mn pairs at 3.19 Å and in none of the Cu–Cu pairs at 3.68 Å. The real crystal's pattern can be another.", "The remaining notes are on the crystal's structure and ground state.", "r²SCAN+U can choose the wrong magnetic order, or give one to a crystal that really has none."], "caution": "The crystal's structure or ground state is in some doubt; see the notes after the results.", "values": {"anisotropy_constant_MJ_per_m3": null}, "structure": {"cell": {"a": 7.365}, "sites": [["Cu", "6b", 0, 0.5, 0.5], ["Mn", "8c", 0.25, 0.25, 0.25], ["Th", "2a", 0, 0, 0], ["O", "24g", 0, 0.1775, 0.2979]], "relaxed_in": "r²SCAN+U (U = 3 eV on Cu and 1.7 eV on Mn)", "starting_structure": "a measured one from the Crystallography Open Database"}, "ground_state": {"method": "r²SCAN+U", "program": "dft", "energy_above_hull_meV_per_atom": 0, "magnetic_order": "ferrimagnetic"}, "notes_on_the_results": {"notes": ["None of the figures below is given as a value, since it is an oxide or a halide that comes out as a metal, which is often false and then spoils the anisotropy.", "Spin–orbit coupling is added to the collinear state by second variation. In r²SCAN the spin moments within atomic spheres are Cu −0.60, Mn 2.96, O −0.06 μB. This calculation leaves out the U, so its moments and gap differ from the ground state's. The net spin moment gives μ₀M = 0.64 T.", "Orbital moments within atomic spheres, in second variation, with the spins along a, and positive where parallel to the atom's spin: Cu 0.042; Mn −0.013 μB.", "The remaining notes are on the crystal's structure and ground state.", "The Mn ions lie on a symmetry axis and, by a rough count from the net moment, may have their d level partly filled, and no run started from a Jahn–Teller distortion that alternates from ion to ion. So r²SCAN+U could have missed a gap that needs such a distortion, or an order of the orbitals or charges.", "The crystal comes out as a metal with its U, which suits insulators: a U favours moments, and an order of charges or orbitals that would open a gap can be missed."]}, "run_times": {"this_property": ["r²SCAN single point with force-theorem magnetic anisotropy (20 atoms, 6×6×6 k-mesh, spin-polarised): 53 s on 16 vCPUs (AMD EPYC)."]}}